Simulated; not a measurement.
{"formula": "ZrMnSi", "space_group": "P-62m", "property": "plasma frequency and Fermi velocity", "method": {"name": "r²SCAN", "program": "The DFT code and BoltzTraP2 26.3.1", "known_error": "In our tests on 28 metals, its plasma frequencies missed the measured ones by 13% in the median and were mostly too high, most of all in the magnets Fe and FeSn, at 1.7 and 2.6 times the measured."}, "notes": ["BoltzTraP2 interpolated the bands from 312 irreducible k-points. The sums over the Fermi surface are at 300 K, without spin–orbit coupling. The plasma frequency is Drude's, unscreened. All electrons are taken to have one mean free path λ, which isn't calculated. Correlations that make electrons heavier are left out.", "These are the figures of the magnetic order that is given, and can change much with that order.", "The remaining notes are on the crystal's structure and ground state.", "r²SCAN can give a metal moments that are too large, or that the real one lacks, and can choose the wrong order.", "r²SCAN's large moments on Mn made several metals' volumes over 5% too large in our tests."], "caution": "The crystal's structure or ground state is in some doubt; see the notes after the results.", "structure": {"cell": {"a": 6.693, "c": 3.783}, "sites": [["Zr", "3f", 0.4141, 0, 0], ["Mn", "3g", 0.7575, 0, 0.5], ["Si", "1a", 0, 0, 0], ["Si", "2d", "1/3", "2/3", 0.5]], "relaxed_in": "r²SCAN", "starting_structure": "a calculated one from the Open Quantum Materials Database"}, "values": {"plasma_frequency_eV": 2.12, "rms_fermi_velocity_1e5_m_per_s": 2.61, "resistivity_times_mean_free_path_1e-16_ohm_m2": 32.6, "lowest_plasma_frequency_eV": 1.61, "highest_plasma_frequency_eV": 2.89, "resistivity_times_mean_free_path_along_best_axis_1e-16_ohm_m2": 19.2, "resistivity_times_mean_free_path_along_worst_axis_1e-16_ohm_m2": 50.4, "spin_polarisation_of_current_percent": 16}, "ground_state": {"method": "r²SCAN", "program": "dft", "energy_above_hull_meV_per_atom": 10, "magnetic_order": "ferromagnetic"}, "notes_on_the_results": {"notes": ["The plasma frequency is 1.61 eV in the ab plane and 2.89 along c, with a root mean square of 2.12.", "The resistivity times λ is 50.4 × 10⁻¹⁶ Ω m² in the ab plane and 19.2 along c, with a harmonic mean of 32.6.", "The mean plasma frequency is 1.62 eV for the majority spin and 1.37 eV for the minority spin, which add in squares. In these sums the two spins have 0.31 and 0.10 states per eV and atom, with root-mean-square velocities of 2.30 and 3.39 × 10⁵ m/s. With one relaxation time, the current's spin polarisation is 16%, in favour of the majority spin.", "The remaining notes are on the crystal's structure and ground state.", "The crystal lies 10 meV per atom above another structure of this formula, one from the Materials Project in space group Pnma."]}, "run_times": {"this_property": ["r²SCAN single point with band energies, 5 runs (9 atoms, 832 k-points, spin-polarised): from 13 s (bands at 56 k-points) to 38 s (bands at 320 k-points) on 16 vCPUs (AMD EPYC), summing to 2.1 min.", "BoltzTraP2, band interpolation and Boltzmann transport, 3 runs (9 atoms): from 5 s (11 bands, 56 irreducible k-points) to 6 s (12 bands, 312 irreducible k-points) on 4 vCPUs (AMD EPYC), summing to 16 s.", "Together these used 35 vCPU-minutes."]}}